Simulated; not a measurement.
{"formula": "Ca2Au15In2", "space_group": "R-3m", "property": "Bader charges", "method": {"name": "r²SCAN, with Bader's analysis of the density", "program": "our DFT code", "known_error": "In our tests on over 100 crystals, our DFT code's and VASP's mean charges of an element differed by 0.01 e in the median, and by about 0.3 e at most, in perchlorates, where our DFT code's match a calculation with all the electrons."}, "notes": ["A Bader charge is not an oxidation state: in a salt it's usually smaller, and in an alloy it also counts how the atoms share the space.", "Our own script averages the atoms' charges, and gives any maximum of the density on a bond between two like atoms of a non-metal or metalloid to those atoms.", "Electrons between the atoms, as in an electride, count as an atom's unless the density has a maximum there.", "The values leave out spin–orbit coupling."], "values": {"mean_charges_e": {"Ca": 1.53, "Au": -0.28, "In": 0.54}, "mean_basin_volumes_Å3": {"Ca": 14.6, "Au": 20.8, "In": 20.4}}, "structure": {"cell": {"a": 9.647, "c": 14.201}, "sites": [["Ca", "6c", 0, 0, 0.3546], ["Au", "9d", 0.5, 0, 0.5], ["Au", "18f", 0.3268, 0, 0], ["Au", "18h", 0.1634, 0.8366, 0.4939], ["In", "6c", 0, 0, 0.1009]], "relaxed_in": "r²SCAN", "starting_structure": "a calculated one from the Alexandria database"}, "ground_state": {"method": "r²SCAN", "program": "our DFT code", "energy_above_hull_meV_per_atom": 44, "magnetic_order": "none"}, "run_times": {"this_property": ["Our DFT code, r²SCAN single point with Bader charges (19 atoms, 256 k-points): 40 s on 16 vCPUs (Intel Xeon)."]}}